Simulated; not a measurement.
{"reaction": "BMe2(NHtBu) → BMe2 + NHtBu", "what": "Loss of NHtBu from (tert-butylamino)dimethylborane as a radical, in the gas", "ligands": {"Me": "methyl", "NHtBu": "tert-butylamido"}, "about": "Each species is calculated as one uncharged molecule in vacuum, in its lowest form found, whatever its form in a real solid, liquid or vapour. Molecules are chosen to fill series, and some have never been made.", "series": ["Loss of NHtBu from MMe2(NHtBu) as a radical, in the gas", "Loss of X from BMe2X as a radical, in the gas", "Loss of NHtBu from B(NHtBu)Z2 as a radical, in the gas"], "method": {"program": "The DFT code, in Gaussian basis sets, with all electrons and scalar relativity (X2C).", "structures": "Shapes, conformers and spins were searched with the learned potential OrbMol-v2. The lowest few of each spin were then relaxed in PBE0-D3(BJ), which also gave the harmonic vibrations. That used x2c-TZVPPall on C and H, and the energies' basis on other atoms.", "energies": "Single points on those structures, each with a search for lower electronic states, in x2c-TZVPPall (quadruple zeta from K on) with added diffuse functions, and with no counterpoise correction. Open shells are unrestricted, and so is a singlet where that lowers it. Each species has the spin that is lowest in ωB97M-V, which is the main method. ωB97M(2) is a double hybrid.", "CCSD(T)": "On restricted Hartree–Fock orbitals, in x2c-TZVPPall, plus MP2's change on going to x2c-QZVPPall with added diffuse functions. Hf to Hg instead have cc-pwCVTZ-PP and cc-pwCVQZ-PP, with core potentials. The valence is correlated, with any shells just under it, and the rest is frozen. It isn't extrapolated to a complete basis.", "thermal_terms": "An ideal gas at 1 bar, of rigid rotors with PBE0-D3(BJ)'s unscaled harmonic vibrations. The entropy of modes under about 100 cm⁻¹ is damped by Grimme's formula. Only one conformer counts, so entropies and free energies of floppy molecules are rough. All the methods share these terms, and the spin–orbit shift.", "charges_and_bond_orders": "Intrinsic charges and spin populations come from the DFT code's own form of intrinsic atomic orbitals, and bond orders are Wiberg–Mayer indices in similar orbitals.", "spin_orbit_coupling": "Only degenerate radicals' first-order lowering is counted, from their PBE0 orbitals, or for a free atom from the DFT code's built-in PBE atom."}, "check_against_measurements": "This reaction counts as unchecked, as the check had too few cases like it. On 36 measured main-group bond enthalpies (nearly all to H, halogens or alkyls, and none of them to Ga or In), ωB97M-V is off by a mean of 10 kJ/mol (3.1%), and passes the marks that were set beforehand.", "check_of_the_search": "Of 139 random reactions that were searched again, with 2.5 times the effort and other random starts, 0 of 263 species and 2 of 32 saddles came out over 4 kJ/mol lower. The largest fall in a barrier was 41 kJ/mol (13%). The reaction enthalpies moved by a mean of 0.1 kJ/mol (0.04%). That leaves out 1 whose repeat hadn't ended.", "products_less_reactants": {"enthalpy_at_298_K_kJ_per_mol": {"ωB97M-V": 542.7, "PBE0-D3(BJ)": 520.2, "r²SCAN-D4": 500.5, "ωB97M(2)": 544.7, "CCSD(T)": 538.7}, "agreement": "The 5 values agree on its sign. They span 44 kJ/mol, or 8% of ωB97M-V's.", "its_parts_kJ_per_mol": {"ωB97M-V electronic energy": 564.4, "spin–orbit shift": 0.0, "PBE0-D3(BJ) zero-point energy": -26.0, "heating to 298 K": 4.4}, "PBE0-D3(BJ)_entropy_at_298_K_J_per_mol_K": 206, "ωB97M-V_Gibbs_energy_at_1_bar_kJ_per_mol": {"298 K": 481, "500 K": 438, "700 K": 395}, "D3(BJ)_dispersion's_part_of_PBE0's_value_kJ_per_mol": 13.5}, "the_broken_bond_in_PBE0-D3(BJ)": {"ligand": "NHtBu", "distances_Å": {"B–N": 1.401}, "bond_order": 1.37, "relaxed_force_constant_N_per_m": 622, "ligand's_intrinsic_charge_e": -0.02, "ligand's_Bader_charge_e": -0.72, "electronic_energy_to_part_the_unrelaxed_fragments_kJ_per_mol": 566, "their_relaxation_afterwards_kJ_per_mol": {"the rest": -9, "the ligand": -16}}, "ceilings_on_the_rate": {"method": "A rough ceiling, as no path was searched: the equilibrium constant, times the rate at which the two products would rejoin if every collision of hard spheres 5 Å across did so, and at most kT/h. A barrier to rejoining, a change of spin or the need to line up makes the real rate lower, perhaps by powers of ten. It's the forward rate alone, in the high-pressure limit, so a small molecule at a reactor's pressure can be far slower, and a surface far faster. The rates aren't checked against measurements, and an error of 10 kJ/mol changes one 8-fold at 300 °C. The methods share their entropies, whose error can be tenfold too, and isn't in the spread.", "200 °C": {"log10_of_the_rate_per_s": {"ωB97M-V": -39.1, "PBE0-D3(BJ)": -36.7, "r²SCAN-D4": -34.5, "ωB97M(2)": -39.4, "CCSD(T)": -38.7}, "spread_across_methods_in_powers_of_ten": 4.9, "in_ωB97M-V": {"set_by": "the products' parting", "ΔH_kJ_per_mol": 543, "log10_of_the_prefactor_of_exp(−ΔH/RT)_per_s": 20.8}}, "300 °C": {"log10_of_the_rate_per_s": {"ωB97M-V": -28.7, "PBE0-D3(BJ)": -26.6, "r²SCAN-D4": -24.8, "ωB97M(2)": -28.9, "CCSD(T)": -28.3}, "spread_across_methods_in_powers_of_ten": 4.0, "in_ωB97M-V": {"set_by": "the products' parting", "ΔH_kJ_per_mol": 543, "log10_of_the_prefactor_of_exp(−ΔH/RT)_per_s": 20.8}}, "400 °C": {"log10_of_the_rate_per_s": {"ωB97M-V": -21.3, "PBE0-D3(BJ)": -19.6, "r²SCAN-D4": -18.1, "ωB97M(2)": -21.5, "CCSD(T)": -21.0}, "spread_across_methods_in_powers_of_ten": 3.4, "in_ωB97M-V": {"set_by": "the products' parting", "ΔH_kJ_per_mol": 542, "log10_of_the_prefactor_of_exp(−ΔH/RT)_per_s": 20.7}}}, "species": [{"species": "BMe2(NHtBu)", "name": "(tert-butylamino)dimethylborane", "formula": "C6H16BN", "spin": "singlet", "starts_relaxed": {"by the learned potential": 32, "by DFT, until clearly higher": 1}, "in_PBE0-D3(BJ)": {"bonds_to_the_centre": [{"ligand": "Me", "count": 2, "distances_Å": {"B–C": 1.58}, "bond_order": 1.0, "relaxed_force_constant_N_per_m": 355, "ligand's_intrinsic_charge_e": -0.16}, {"ligand": "NHtBu", "count": 1, "distances_Å": {"B–N": 1.401}, "bond_order": 1.37, "relaxed_force_constant_N_per_m": 622, "ligand's_intrinsic_charge_e": -0.02}], "angles_degrees": {"C–B–C": [118], "C–B–N": [117, 125]}, "centre's_charge_e": {"intrinsic": 0.33, "Bader": 2.06}, "dipole_moment_D": 1.33, "highest_filled_level_eV": -7.32, "orbital_gap_eV": 7.06, "zero_point_energy_kJ_per_mol": 571.2, "entropy_at_298_K_J_per_mol_K": 417, "strongest_harmonic_infrared_bands_[cm⁻¹,km/mol]": [[1337, 79], [1379, 128], [1532, 192], [3108, 52], [3136, 90]], "atoms_Å": "B 0.000 0.000 0.000; C -0.029 0.780 1.374; H 0.979 0.774 1.804; H -0.275 1.833 1.212; H -0.703 0.393 2.138; C 0.601 0.739 -1.262; H -0.018 1.604 -1.524; H 1.594 1.143 -1.044; H 0.685 0.112 -2.154; C -2.432 -1.811 1.191; C -1.056 -2.289 0.731; C -0.149 -2.541 1.932; C -1.220 -3.593 -0.042; N -0.450 -1.315 -0.180; H -2.363 -0.870 1.734; H -2.896 -2.550 1.848; H -3.085 -1.657 0.330; H 0.000 -1.635 2.517; H 0.829 -2.895 1.599; H -0.586 -3.299 2.586; H -1.865 -3.449 -0.913; H -0.251 -3.964 -0.384; H -1.673 -4.360 0.588; H -0.353 -1.681 -1.114"}}, {"species": "BMe2", "name": "dimethylboron", "formula": "C2H6B", "spin": "doublet", "⟨S²⟩_in_ωB97M-V": 0.751, "starts_relaxed": {"by the learned potential": 16, "by DFT, until clearly higher": 1}, "in_PBE0-D3(BJ)": {"bonds_to_the_centre": [{"ligand": "Me", "count": 2, "distances_Å": {"B–C": 1.544}, "bond_order": 1.09, "relaxed_force_constant_N_per_m": 382, "ligand's_intrinsic_charge_e": -0.12}], "angles_degrees": {"C–B–C": [129]}, "centre's_charge_e": {"intrinsic": 0.25, "Bader": 1.37}, "centre's_intrinsic_spin_population": 0.91, "dipole_moment_D": 1.06, "highest_filled_level_eV": -4.94, "orbital_gap_eV": 4.09, "zero_point_energy_kJ_per_mol": 193.3, "entropy_at_298_K_J_per_mol_K": 291, "strongest_harmonic_infrared_bands_[cm⁻¹,km/mol]": [[1009, 20], [1174, 29], [1328, 125], [1450, 16], [3056, 39]], "atoms_Å": "B 0.000 0.000 0.000; C -0.591 -1.391 -0.316; H -1.678 -1.278 -0.183; H -0.285 -2.186 0.365; H -0.435 -1.714 -1.353; C 0.295 1.178 -0.953; H -0.325 1.179 -1.859; H 1.333 1.023 -1.287; H 0.269 2.165 -0.491"}}, {"species": "NHtBu", "name": "tert-butylaminyl radical", "formula": "C4H10N", "smiles": "CC(C)(C)[NH]", "spin": "doublet", "⟨S²⟩_in_ωB97M-V": 0.754}], "run_times": ["search over shapes, conformers and spins, with the learned potential OrbMol-v2, 3 runs (9 to 24 atoms): 27 to 84 s each on 4 vCPUs (AMD EPYC).", "PBE0-D3(BJ) relaxations and vibrations, in the DFT code (24 atoms): 118 s on 8 vCPUs (AMD EPYC).", "single points in four functionals, with PBE0's charges and bond orders, in the DFT code (24 atoms): 105 s on 8 vCPUs (AMD EPYC).", "PBE0-D3(BJ) relaxations and vibrations, in the DFT code, 2 runs (9 to 15 atoms): 48 to 55 s each on 4 vCPUs (AMD EPYC).", "single points in four functionals, with PBE0's charges and bond orders, in the DFT code, 2 runs (9 to 15 atoms): 56 to 65 s each on 4 vCPUs (AMD EPYC).", "CCSD(T) in a triple-zeta basis, and MP2 in a quadruple-zeta one, in the DFT code (24 atoms): 317 s on 32 vCPUs (AMD EPYC).", "CCSD(T) in a triple-zeta basis, and MP2 in a quadruple-zeta one, in the DFT code (9 atoms): 32 s on 8 vCPUs (AMD EPYC).", "CCSD(T) in a triple-zeta basis, and MP2 in a quadruple-zeta one, in the DFT code (15 atoms): 133 s on 16 vCPUs (AMD EPYC).", "PBE0-D3(BJ) single points of the two unrelaxed fragments, in the DFT code (9 atoms): 12 s on 8 vCPUs (AMD EPYC)."]}